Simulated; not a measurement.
{"formula": "LaSc2Ag", "space_group": "P4mm", "property": "optical response and colour of a metal", "method": {"name": "r²SCAN", "program": "dft", "known_error": "In our tests on 21 metals, its reflectance near 633 nm missed the measured one by 4 percentage points in the median, but by 19 to 28 in copper, TiN and AuAl₂, and in an earlier test by 38 in VN."}, "notes": ["The spectrum is that of independent particles, without local fields or spin–orbit coupling. The free electrons' damping isn't calculated, but taken as 0.1 eV. The transitions between bands are smeared by 0.1 eV, and their lifetimes, which would smooth peaks and dips, are left out.", "A reflectance is a flat surface's at normal incidence, and the colour is that of its mirror reflection in daylight. They and ε are means over polarisations. The film is free-standing and has that mean ε, and the sunlight is AM1.5G. The sphere is far smaller than the wavelength, and a value for a range is a mean over photon energy.", "r²SCAN puts the filled d bands of Ag too high, so any transitions from them begin too low, in a true metal by some tenths of an eV. These are the figures of the magnetic order that is given, and can change much with that order. The plasma energy and colour can be far off if the moments are false. r²SCAN misplaces the f levels of La, so the transitions from or to them are unreliable.", "The lowest plasmon is taken as the first energy at which ε₁ rises through zero with an ε₂ under 2, or under 5 if that zero is sharp. The strongest peak of energy loss can lie far higher. Over 8 eV ε₁ often grazes zero, so the plasmon can be many eV wide, and another zero could have counted. Its energy hasn't been tested against measurement.", "The remaining notes are on the crystal's structure and ground state.", "r²SCAN can give a metal moments that are too large, or that the real one lacks, and can choose the wrong order."], "caution": "The crystal's structure or ground state is in some doubt; see the notes after the results.", "values": {"unscreened_plasma_energy_of_free_electrons_eV": 2.89, "least_unscreened_plasma_energy_over_polarisations_eV": 1.7, "polarisation_of_plasmon_and_onset": "across c", "lowest_plasmon_eV": 11.39, "interband_onset_eV": null, "reflectance_percent": {"450 nm": 54, "550 nm": 60, "633 nm": 62, "650 nm": 62}, "permittivity_at_633_nm": {"ε1": -6.2, "ε2": 17}, "interband_ε2": {"0.5 eV": 83, "0.75 eV": 48, "1 eV": 47, "1.25 eV": 34, "1.5 eV": 26, "2 eV": 17, "3 eV": 8.5, "5 eV": 4.5}, "plasmonic_quality_−ε1/ε2_at_633_nm": 0.37, "colour_CIELAB": {"L*": 82, "a*": 0, "b*": 6, "C*": 6}, "sunlight_absorbed_by_an_opaque_piece_percent": 38, "daylight_through_a_10_nm_film_percent": 29, "width_of_hyperbolic_range_eV": 0.0, "absorption_of_a_small_sphere_in_water_um2_per_um3": {"400 to 700 nm": 23, "700 to 1350 nm": 4.8}, "mean_interband_ε2_from_800_to_2500_nm": 45}, "structure": {"cell": {"a": 3.453, "c": 8.685}, "sites": [["La", "1a", 0, 0, 0], ["Sc", "1a", 0, 0, 0.4437], ["Sc", "1b", 0.5, 0.5, 0.6861], ["Ag", "1b", 0.5, 0.5, 0.2675]], "relaxed_in": "r²SCAN", "starting_structure": "a calculated one from the Alexandria database"}, "ground_state": {"method": "r²SCAN", "program": "dft", "energy_above_hull_meV_per_atom": 58, "magnetic_order": "ferromagnetic", "kind_of_order_is_decided_in_this_method": false}, "notes_on_the_results": {"notes": ["The free electrons' plasma energy is 2.89 eV (3.3 across c and 1.7 along c). The plasmon is given for light polarised across c, where the crystal conducts best. With the transitions between bands, the lowest plasmon lies at 11.39 eV, where that polarisation's ε₁ rises through zero and ε₂, with the free electrons' part, is 0.47.", "Up to 8 eV, the mean ε₂ of the transitions between bands has a local peak of 84 at 0.5 eV. For light polarised across c, the ε₂ of the transitions between bands is already over 1 at 0.3 eV, the lowest energy that is looked at, so no onset is given. A clear window, in which it stays under 1 just above the plasmon, is looked for only where the plasmon lies under 5 eV.", "At 633 nm, by axis, ε is −3.5 + 20i across c and −12 + 11i along c. Depending on the polarisation, it reflects 57% across c and 70% along c, a contrast of 13 points.", "The absorption of a small sphere of it in water has no strong, clear peak between 0.5 and 5 eV, but rises to 78 μm² per μm³ by 5 eV. The sphere's plasmon needs ε₁ near −3.5 and a small ε₂.", "From 4.93 eV to 6.06 eV, ε₁ is negative for one polarisation and positive for another, and that is the widest of several such stretches. But to count as hyperbolic it has to be larger in size than ε₂ in both, and no such range is 0.05 eV wide. Within that stretch it comes nearest at 5.31 eV, where ε is −0.73 + 5.2i across c and 0.65 + 4.6i along c.", "The remaining notes are on the crystal's structure and ground state.", "The magnetic order is undecided, since the lowest states are too close to rank with confidence."]}, "run_times": {"this_property": ["r²SCAN single point with independent-particle optics (4 atoms, 2,048 k-points, 1,024-point k-mesh for the optics, 80 bands, k·p interpolation between the k-points, spin-polarised): 3.9 min on 4 vCPUs (Intel Xeon)."]}}